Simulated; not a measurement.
{"formula": "Sr2Ag5Ga3", "space_group": "P-4m2", "property": "relaxed structure and formation energy", "method": {"name": "r²SCAN", "program": "dft", "known_error": "On alloys and other crystals with few anions or none in our tests, it missed measured formation enthalpies by 0.05 eV per atom and volumes by 1.5% on average. Its competing phases and elements may have used any of our builds. Put on one zero, their energies agreed within 0.13 meV per atom in nine of ten, but about one magnetic run in fifty ended in another state."}, "notes": ["A learned potential took the relaxation's first steps, and DFT finished it. No distortion of lower symmetry was looked for, except any that an order of spins or orbitals brings, so the crystal may be unstable against one.", "The hull is built from a list of measured and predicted phases of these elements, in the same method. Most of those were relaxed by a learned potential and then loosely by DFT, which in a few left the potential's cell as it was.", "In our tests the cohesive energies of 22 transition metals missed by 0.4 eV per atom on average, and a compound carries its elements' errors in proportion.", "The states at the Fermi level are averaged over about 0.1 eV.", "A label such as Ag1 counts that element's sites, in the structure's order.", "The formation energy is relative to fcc Sr (ferromagnetic in r²SCAN, unlike the real metal; the moments lower that metal by about 8 meV per Sr atom), fcc Ag and α-Ga.", "Our list of phases has no other structure of this formula, so none was compared."], "values": {"formation_energy_eV_per_atom": -0.29, "energy_above_hull_meV_per_atom": 35, "cohesive_energy_eV_per_atom": 2.94, "band_gap_eV": 0.0, "states_at_fermi_level_per_eV_per_atom": 0.27, "unenhanced_sommerfeld_coefficient_mJ_per_K2_per_mol_of_atoms": 0.64, "density_g_per_cm3": 6.93, "volume_Å3_per_atom": 22.12, "magnetic_order": "none", "dimensions_of_bonding": 3, "is_polar": false, "nearest_neighbours_Å": {"Ag–Ga": 2.58, "Ga–Ga": 2.64, "Ag–Ag": 2.78, "Sr–Ag": 3.35}, "neighbours": {"Sr": "10 Ag (4 at 3.35, 2 at 3.53 and 4 at 3.71 Å) and 6 Ga (4 at 3.36 and 2 at 3.53 Å)", "Ag1 and Ag2": "8 Ag at 2.78 to 3.10 Å and 4 Sr at 3.71 Å [distorted cuboctahedron]", "Ag3": "8 Ga (4 at 2.64 and 4 at 3.10 Å) and 4 Sr at 3.53 Å [distorted cuboctahedron]", "Ag4": "1 Ga at 2.58 Å, 4 Ag at 2.78 Å and 4 Sr at 3.35 Å", "Ga1": "4 Ga at 2.64 Å, 4 Ag at 3.10 Å and 4 Sr at 3.53 Å [distorted cuboctahedron]", "Ga2": "3 Ag (1 at 2.58 and 2 at 2.64 Å), 2 Ga at 2.64 Å and 4 Sr at 3.36 Å"}, "lowest_mixture_of_other_formulas": [{"formula": "SrGa2", "space_group": "P6/mmm", "share_of_atoms": 0.45, "formation_energy_eV_per_atom": -0.602, "structure_is_from": "the Materials Project"}, {"formula": "SrAg5", "space_group": "P6/mmm", "share_of_atoms": 0.3, "formation_energy_eV_per_atom": -0.181, "structure_is_from": "the Materials Project"}, {"formula": "Ag", "share_of_atoms": 0.25}], "energy_above_that_mixture_meV_per_atom": 35}, "structure": {"cell": {"a": 4.378, "c": 11.539}, "sites": [["Sr", "2g", 0, 0.5, 0.2597], ["Ag", "1a", 0, 0, 0], ["Ag", "1b", 0.5, 0.5, 0], ["Ag", "1c", 0.5, 0.5, 0.5], ["Ag", "2g", 0, 0.5, 0.8514], ["Ga", "1d", 0, 0, 0.5], ["Ga", "2g", 0, 0.5, 0.6274]], "relaxed_in": "r²SCAN", "before_relaxation": {"source": "a calculated one from the Alexandria database", "space_group": "P-4m2", "cell": {"a": 4.386, "c": 11.85}, "sites": [["Sr", "2g", 0, 0.5, 0.2571], ["Ag", "1a", 0, 0, 0], ["Ag", "1b", 0.5, 0.5, 0], ["Ag", "1c", 0.5, 0.5, 0.5], ["Ag", "2g", 0, 0.5, 0.8492], ["Ga", "1d", 0, 0, 0.5], ["Ga", "2g", 0, 0.5, 0.629]]}}, "notes_on_the_results": {"notes": ["No lower state came from starting with parallel spins."]}, "run_times": {"relaxation_and_ground_state": ["The learned potential PET-MAD, first guess at the structure, which DFT may not use (10 atoms): 9 s on 4 vCPUs (AMD EPYC).", "r²SCAN single point, 5 runs (10 atoms): from 11 s (144 k-points, light settings) to 28 s (384 k-points) on 4 vCPUs (AMD EPYC), summing to 1.7 min.", "r²SCAN relaxation, 2 runs (10 atoms, 5 steps): 14 s (196 k-points) and 17 s (384 k-points) on 16 vCPUs (AMD EPYC).", "r²SCAN single point with band energies (10 atoms, 196 k-points, bands at 121 k-points): 19 s on 16 vCPUs (AMD EPYC).", "Together these used 21 vCPU-minutes."]}}